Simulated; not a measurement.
{"step": "C2H5* → CH3* + CH2*", "face": "Al₃Ta(110)", "about": "Part of a network of reactions for the thermal atomic layer deposition of Al3Ta on itself. The slab was cut from the crystal at rev-vdW-DF2's lattice (a = 3.846, c = 8.550 Å), and is 8.1 Å thick, with its lowest 57% of atoms held and Al outermost. In rev-vdW-DF2 it had the lowest surface energy of 23 endings of 9 low-index faces that aren't polar, each in its smallest cell, at chemical potentials midway between those of the film's equilibria with its two neighbouring solids. In rev-vdW-DF2's tests of this slab with Cl, CO and an adatom, a finer k-mesh than the energies' moved an energy of adsorption by up to 0.01 eV (0.7%), a wider cell (where the site was the same) by 0.01 eV (0.6%), and more held layers by 0.04 eV (2.3%), where the percentages are of those energies' mean size.", "method": "Plane-wave PAW DFT in our DFT code. rev-vdW-DF2 made the structures and vibrations, from starts that learned potentials proposed, and r²SCAN+rVV10, optB88-vdW and RPBE are single points on those structures. optB88-vdW is close kin to rev-vdW-DF2, so their agreement shows little, and RPBE has no dispersion, so it binds large fragments too weakly. A star marks what is adsorbed. Each fragment is alone in its cell on a clean face, where a film that grows is crowded and rough. Energies are electronic, with no zero-point energy unless they say so. The slab is Al66Ta18, with its lowest 48 atoms held, in a cell of 1.40 nm² by 25 Å, with a dipole correction. Its k-mesh is 2×2 shifted for structures and 3×3 for energies, which are extrapolated from a Gaussian smearing of 0.2 eV. Each energy had a search for lower electronic states. rev-vdW-DF2's also tested for a magnet, and the other methods have spin only where it found one. Wavenumbers are with the slab held still, so by the reduced mass the stretch of a bond to one of its atoms is too low, by up to about half where that atom is much the lighter. Reactants and products are each at their lowest found, and apart, from runs that aren't among those timed here. Atoms count as bonded within 1.22 times the sum of their covalent radii plus 0.1 Å, and hollows of different stacking aren't told apart.", "search": "The learned potential PET-MAD began 18 scans and 40 guesses with the bonds half made, and refined the lowest, which it also tried at 24 other places. Another learned potential climbed from 32 copies of the lowest tops. DFT tried 3 of the lowest paths, and a lower one may exist. Moves between sites and conformers are taken to be faster than the step. One calculator jumped between all these structures, which is the likely cause of any warning on its trajectory's energy.", "known_errors": ["Against 15 barriers of small molecules on Ru, Rh, Ir and NiAl, derived from measurements (three are those of functionals that match molecular beams, one of them RPBE), the mean absolute error was 0.41 eV (46% of the mean size) in rev-vdW-DF2, 0.50 (55%) in r²SCAN+rVV10, 0.35 (39%) in optB88-vdW and 0.16 (18%) in RPBE. On average rev-vdW-DF2 put the 7 from the gas 0.56 eV (77%) too low, the 5 splittings on the surface 0.29 eV (31%) too low and the 3 recombinations 0.28 eV (22%) too high. In rev-vdW-DF2, 29 differences between them of over 0.2 eV (0.87 on average) were 58% off, and 86% had the right sign. So rev-vdW-DF2 missed our pass mark (0.2 eV and 25%, with differences under 50% off and 85% right in sign). RPBE met it. Trends between faces are barely tested. No measured case had a halogen, a precursor or a large ligand, or was on Mo or a silicide.", "A random 162 steps were searched again on PET-MAD alone, about three times as hard and from another seed. In rev-vdW-DF2 its top was over 0.1 eV lower (about 14% of a typical barrier) in 24, and that much higher in 11. Only 10 of the lower ones were converged saddles that lead to the products, and those were at most 0.5 eV lower.", "As a test of the program alone, VASP made r²SCAN+rVV10 single points on the same structures for 1099 steps of smaller fragments without spin. Its barriers differed from our DFT code's by a mean 0.004 eV (0.6% of their mean size), and by at most 0.03."], "outcome": "The top is a saddle that was converged on DFT's forces, with a negative curvature along its mode. DFT relaxations from its two sides gave the structures before and after it. Those could stop at 0.05 eV/Å, so either may be a shelf and no true minimum.", "top_above_the_reactants_eV": {"rev-vdW-DF2": 2.0, "r²SCAN+rVV10": 2.07, "optB88-vdW": 2.0, "RPBE": 2.1, "range": "0.10 eV, 5% of their mean size (0.07 eV without RPBE)"}, "reaction_energy_eV": {"rev-vdW-DF2": 0.18, "r²SCAN+rVV10": 0.21, "optB88-vdW": 0.12, "RPBE": 0.23, "range": "0.11 eV, 59% of their mean size (0.09 eV without RPBE)", "signs": "agree"}, "rates": {"about": "By transition-state theory, at kT/h over the highest in free energy of the top and the two sides, with no tunnelling, diffusion or count of equivalent paths. Where two fragments meet, a constant is per site, and is to be multiplied by both coverages. The adsorbate's atoms vibrate harmonically on a rigid slab, with imaginary modes and those under 50 cm⁻¹ raised to that, which understates the entropy of what is loosely bound.", "°C": [200, 300, 400], "forward": {"rev-vdW-DF2_zero_point_change_to_the_top_eV": -0.12, "rev-vdW-DF2_prefactor_over_the_top_at_300_°C_per_s": "3.4e+12", "log10_rate_constant_per_s": {"rev-vdW-DF2": [-7.6, -4.0, -1.4], "r²SCAN+rVV10": [-8.3, -4.6, -1.9], "optB88-vdW": [-7.6, -4.0, -1.5], "RPBE": [-8.6, -4.9, -2.2], "range": [1.0, 0.9, 0.8], "range_without_RPBE": [0.7, 0.6, 0.5]}}, "backward": {"rev-vdW-DF2_zero_point_change_to_the_top_eV": 0.0, "rev-vdW-DF2_prefactor_over_the_top_at_300_°C_per_s": "2.6e+12", "log10_rate_constant_per_s": {"rev-vdW-DF2": [-7.0, -3.6, -1.2], "r²SCAN+rVV10": [-7.4, -3.9, -1.5], "optB88-vdW": [-7.6, -4.1, -1.6], "RPBE": [-7.5, -4.0, -1.5], "range": [0.6, 0.5, 0.4], "range_without_RPBE": [0.6, 0.5, 0.4]}}}, "in_rev-vdW-DF2": {"apart": {"C2H5*": "C to 1 Al", "CH2*": "C to 2 Al", "CH3*": "C to 1 Al"}, "along_the_path": {"before": {"eV_against_the_top_on_the_structures_mesh": -1.98, "parting_C1–C4_Å": 1.53, "bonded": "C to 1 Al"}, "top": {"eV_against_the_top_on_the_structures_mesh": 0.0, "parting_C1–C4_Å": 2.33, "bonded": "C to 2 Al; C to 1 Al"}, "after": {"eV_against_the_top_on_the_structures_mesh": -1.73, "parting_C1–C4_Å": 4.11, "bonded": "C to 2 Al; C to 1 Al"}}, "at_the_top": {"bonds_to_the_slab_Å": {"C1–Al(s)": [2.01, 2.19], "C4–Al(s)": [2.23]}, "own_bonds_Å": {"C1–H2": 1.1, "C1–H3": 1.1, "C4–H5": 1.09, "C4–H6": 1.1, "C4–H7": 1.1}, "bader_charge_e": -1.3, "bader_charges_e": {"C1": -1.0, "H2": 0.03, "H3": 0.03, "C4": -0.42, "H5": 0.03, "H6": 0.01, "H7": 0.02}, "work_function_eV": {"clean": 4.01, "with_it": 3.93}, "largest_move_of_a_slab_atom_Å": 0.29, "wavenumbers_cm-1": "440i 78 118 163 181 291 395 561 608 692 794 880 1087 1310 1361 1412 2918 2963 3042 3053 3089", "structure_Å": "C1 0.00 0.00 1.77; H2 0.20 0.87 2.40; H3 -0.02 -0.93 2.36; C4 -2.20 0.40 2.42; H5 -1.64 0.56 3.34; H6 -2.81 1.30 2.22; H7 -2.80 -0.52 2.48; Al(s) 1.09 0.16 0.09; Al(s) -1.59 0.21 0.28"}}, "run_times": ["a search for a fragment's poses with the learned potential PET-MAD (91 atoms): 175 s on 16 vCPUs (AMD EPYC).", "a search for a step's saddles with the learned potential PET-MAD (91 atoms): 1,099 s on 16 vCPUs (AMD EPYC).", "rev-vdW-DF2 search for a saddle and its ends in our DFT code, with the learned potential PET-MAD choosing the steps (91 atoms): 1,546 s on 16 vCPUs (Intel Xeon).", "rev-vdW-DF2 relaxation of a slab in our DFT code (84 atoms): 35 s on 16 vCPUs (AMD EPYC).", "rev-vdW-DF2 single point on a slab in our DFT code, with a search for lower electronic states, 3 runs (84 to 91 atoms): 18 to 240 s each on 16 vCPUs (AMD EPYC).", "r²SCAN+rVV10 single point on a slab in our DFT code, with a search for lower electronic states, 2 runs (84 to 91 atoms): 126 to 147 s each on 16 vCPUs (AMD EPYC).", "optB88-vdW single point on a slab in our DFT code, with a search for lower electronic states, 2 runs (84 to 91 atoms): 29 to 49 s each on 16 vCPUs (AMD EPYC).", "RPBE single point on a slab in our DFT code, with a search for lower electronic states, 2 runs (84 to 91 atoms): 28 to 39 s each on 16 vCPUs (AMD EPYC).", "searches for saddles and their ends with a learned potential, and not DFT (91 atoms): 16 s on one shared H100.", "rev-vdW-DF2 force constants of an adsorbate by finite differences in our DFT code, 2 runs (91 atoms): 377 to 461 s each on 16 vCPUs (AMD EPYC)."]}